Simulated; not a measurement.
{"what": "The passage of one Zn atom through monolayer 1T-PtSe₂ with one Se vacancy in the upper face.", "series": ["Metals through monolayer 1T-PtSe₂ with one Se vacancy in the upper face (the metal changes)", "Zn through openings in monolayer 1T-PtSe₂ (the opening changes)", "Zn through sheets with one chalcogen vacancy in the upper face (the sheet changes)"], "method": "Plane-wave PAW DFT in our DFT code, with a smooth cutoff about 570 eV, Gaussian smearing of 0.01 eV, a dipole correction and a search for lower electronic states at each minimum and top. Structures, and every value that names no other method, are from r²SCAN+rVV10 on Γ alone, at its own lattice constant. The values of HSE06+rVV10, rev-vdW-DF2, RPBE are single points at those structures, and not their own minima or saddles. HSE06's rVV10 has our DFT code's own fitted damping. RPBE has no dispersion. Each value under energies includes the change that r²SCAN+rVV10 gave on a Γ-centred 3×3 k-mesh. The periodic cell is neutral, with one guest, and the sheet free-standing, with no substrate, metal film or field. Energies are static, with no zero-point or thermal terms, and with collinear spin and no spin–orbit coupling.", "search": "The learned potential PET-MAD-S 1.6 proposed the structures: it dropped the atom on up to ten spots of each face (or of one, where they're alike) and put it at 16 random places in the sheet, all within 2.7 Å of the defect's middle, and relaxed 11 ways through, of which 3 had their minima relaxed in DFT. The minima and tops given here were then relaxed in r²SCAN+rVV10, with every atom free and the cell fixed, the tops by a climbing elastic band. The atom was also dropped into the widest channel in r²SCAN+rVV10 itself. The path is the lowest over all those hops, which may be joined through copies by symmetry. Hops that looked far lower than the highest weren't climbed. No path was tried on which the atom stays behind in place of one of the sheet's, so a lower route may exist.", "lab_check": "The barriers are unchecked, as we found no measured one for a metal's passage through a known opening. Against related measurements, mostly on supported sheets or bulk crystals, r²SCAN+rVV10 missed two of our marks. Taking a top under the free atom's energy plus 0.3 eV as passable, it gave 4 of 5 reported outcomes (3 of them inferred with DFT's help), but not the only one that was blocked, Au at bilayer silica. For K on graphene it gave a binding 46% (0.46 eV) stronger, and a height just over 7% lower, than those on graphite, against marks of 25% and 7%. It met our marks on 6 bond lengths in graphene's holes (1.2% off on average; 4 are EXAFS fits of N-doped carbon powders) and on adatoms' sites and magnetism (5 of 6 right, but not Co's site).", "known_errors": "The search can miss a lower path or minimum. A second one, with other random starts and twice the effort, moved 5 of 58 random cases' barriers by over 0.1 eV: one down by 0.4 eV (53%), and four up by 8 to 14%. Another learned potential led DFT to a barrier over 0.1 eV lower in 2 of 27 (by 4 to 5%), and to such a deeper minimum in 1 of 28 (by 7% of its binding). Cells about twice as large moved 10 barriers by 0.05 eV on average (1.5% of their mean, but 45% of the smallest), and their binding energies by up to 7%, though the cases that depend most on the k-mesh weren't among them. In 4 cases VASP, on the same structures, differed by up to 0.02 eV in the barrier (at most 8%) and up to 0.13 eV in the binding energy (29% of that one).", "definitions": "A minimum counts if the guest has pulled none of the sheet's atoms from its place and lies within 3.5 Å of the defect's axis, or else only where no other was found. A landing is the lowest such one that an atom dropped from that side relaxed into, which can lie within the sheet, or at which the proposed paths stopped at over 1.8 Å from the middle on that side, if the way from there has the same top. A barrier is the path's top over that landing, so it leaves out the energy to get away again afterwards. The binding energy is the free atom's and the empty sheet's, less that of the deepest minimum that counts, which needn't lie on the path. A height is over the sheet's middle plane, as that lies about the atom. The solid metal is hcp Zn.", "empty_sheet": {"cell": "Pt16Se31", "unstrained_lattice_constant_A": 3.684, "faces_are_alike": false, "widest_straight_channel_radius_to_the_nuclei_A": 2.09, "cell_moment_muB": {"r²SCAN+rVV10": 0.0, "HSE06+rVV10": 0.0, "rev-vdW-DF2": 0.0, "RPBE": 0.0}, "highest_filled_and_lowest_empty_level_from_the_upper_vacuum_eV": {"r²SCAN+rVV10": [-5.75, -4.65], "HSE06+rVV10": [-5.93, -4.52]}, "about": "This is the lowest form that was found from starts near the plain cut. One whose atoms have hopped to other sites could be lower.", "largest_move_as_the_opening_relaxed_A": 0.09}, "free_atom_moment_muB": {"r²SCAN+rVV10": 0.0, "HSE06+rVV10": 0.0, "rev-vdW-DF2": 0.0, "RPBE": 0.0}, "outcome": "In r²SCAN+rVV10 the cell's moment is 2 μB at the upper landing and 0 at the top, so the barrier assumes that the spin changes freely on the way.", "energies": {"barrier_from_above_eV": {"r²SCAN+rVV10": 1.59, "HSE06+rVV10": 1.82, "rev-vdW-DF2": 1.44, "RPBE": 1.19}, "barrier_from_below_eV": {"r²SCAN+rVV10": 0.79, "HSE06+rVV10": 1.02, "rev-vdW-DF2": 0.76, "RPBE": 0.69}, "binding_energy_eV": {"r²SCAN+rVV10": 1.98, "HSE06+rVV10": 2.01, "rev-vdW-DF2": 1.25, "RPBE": 0.64}, "top_over_the_free_atom_eV": {"r²SCAN+rVV10": -0.39, "HSE06+rVV10": -0.19, "rev-vdW-DF2": 0.19, "RPBE": 0.55}, "deepest_minimum_over_the_solid_metal_eV": {"r²SCAN+rVV10": -0.3}, "top_over_the_solid_metal_eV": {"r²SCAN+rVV10": 1.29}, "deepest_minimum_over_an_adatom_on_the_perfect_sheet_eV": {"r²SCAN+rVV10": -1.7, "HSE06+rVV10": -1.82, "rev-vdW-DF2": -1.27, "RPBE": -1.11}, "top_over_an_adatom_on_the_perfect_sheet_eV": {"r²SCAN+rVV10": -0.11, "HSE06+rVV10": 0.0, "rev-vdW-DF2": 0.17, "RPBE": 0.08}}, "agreement": {"barrier_from_above": "The 4 functionals span 0.63 eV (40% of r²SCAN+rVV10's value), and agree on the sign.", "binding_energy": "The 4 functionals span 1.37 eV (69% of r²SCAN+rVV10's value), and agree on the sign.", "top_over_the_free_atom": "The 4 functionals span 0.94 eV (241% of r²SCAN+rVV10's value), and differ in sign."}, "rates": {"about": "log₁₀ of the passages a second of an atom at the upper landing, by Arrhenius's law with an assumed, and not calculated, attempt frequency of 10¹³ per second. It leaves out getting away on the far side, and the atom's leaving by easier ways.", "at_100_C": {"r²SCAN+rVV10": -8.5, "HSE06+rVV10": -11.6, "rev-vdW-DF2": -6.4, "RPBE": -3.1, "spread_in_decades": 8.5}, "at_400_C": {"r²SCAN+rVV10": 1.1, "HSE06+rVV10": -0.6, "rev-vdW-DF2": 2.2, "RPBE": 4.1, "spread_in_decades": 4.7}}, "landing_from_above": {"height_A": 1.13, "nearest_neighbours_A": {"Pt": [2.45, 2.45, 2.45]}, "guest_hirshfeld_moment_muB": 0.11, "guest_bader_charge_e": 0.65, "largest_move_of_a_sheet_atom_A": 0.15, "cell_moment_muB": {"r²SCAN+rVV10": 2.0, "HSE06+rVV10": 2.0, "rev-vdW-DF2": 2.0, "RPBE": 2.0}, "highest_filled_and_lowest_empty_level_from_the_upper_vacuum_eV": {"r²SCAN+rVV10": [-5.33, -4.78], "HSE06+rVV10": [-5.62, -4.66]}}, "landing_from_below": {"height_A": -1.97, "nearest_neighbours_A": {"Se": [2.31, 2.53, 2.53], "Pt": [2.42]}, "guest_hirshfeld_moment_muB": 0.0, "guest_bader_charge_e": 0.77, "sheet_bonds_opened": ["Pt–Se from 2.52 to 3.80 Å"], "largest_move_of_a_sheet_atom_A": 0.84, "cell_moment_muB": {"r²SCAN+rVV10": 0.0, "HSE06+rVV10": 0.0, "rev-vdW-DF2": 0.0, "RPBE": 0.0}, "highest_filled_and_lowest_empty_level_from_the_upper_vacuum_eV": {"r²SCAN+rVV10": [-5.41, -4.72], "HSE06+rVV10": [-5.68, -4.55]}}, "top_of_the_path": {"height_A": -0.63, "nearest_neighbours_A": {"Se": [2.41, 2.43, 2.5], "Pt": [2.44]}, "guest_hirshfeld_moment_muB": 0.01, "guest_bader_charge_e": 0.76, "sheet_bonds_opened": ["Pt–Se from 2.47 to 4.13 Å", "Pt–Se from 2.52 to 3.57 Å", "Pt–Se from 2.47 to 4.13 Å"], "largest_move_of_a_sheet_atom_A": 1.87, "cell_moment_muB": {"r²SCAN+rVV10": 0.0, "HSE06+rVV10": 0.0, "rev-vdW-DF2": 0.0, "RPBE": 0.0}, "highest_filled_and_lowest_empty_level_from_the_upper_vacuum_eV": {"r²SCAN+rVV10": [-5.44, -5.36], "HSE06+rVV10": [-5.59, -5.25]}, "energy_of_bending_the_sheet_alone_eV": 4.57}, "path": {"about": "From above to below, in r²SCAN+rVV10, without the finer mesh. Energies count from the landing from above, and the images' include the smearing's entropy.", "steps": [{"minimum_eV": 0.0, "height_A": 1.13, "nearest_neighbours_A": {"Pt": [2.45, 2.45, 2.45]}}, {"hop": "climbed", "top_eV": 1.2, "images_height_A": [1.13, 0.53, -0.03, -0.2, -0.27], "images_eV": [0.0, 0.89, 1.2, 1.07, 0.8], "images_cell_moment_muB": [2.0, 2.0, 0.0, 0.0, 0.0]}, {"minimum_eV": 0.8, "height_A": -0.27, "nearest_neighbours_A": {"Se": [2.44, 2.44], "Pt": [2.49, 2.67, 2.67]}}, {"hop": "climbed", "top_eV": 1.45, "images_height_A": [-0.27, -0.93, -0.63, -1.74, -1.71, -1.91, -1.65], "images_eV": [0.8, 1.15, 1.48, 1.04, 0.67, 0.67, 0.64], "images_cell_moment_muB": [0, 0, 0, 0, 0, 0, 0]}, {"minimum_eV": 0.64, "height_A": -1.65, "nearest_neighbours_A": {"Se": [2.31, 2.35], "Pt": [2.44]}}, {"hop": "climbed", "top_eV": 0.67, "images_height_A": [-1.65, -1.78, -1.89, -1.94, -1.97], "images_eV": [0.64, 0.66, 0.67, 0.67, 0.66], "images_cell_moment_muB": [0, 0, 0, 0, 0]}, {"minimum_eV": 0.66, "height_A": -1.97, "nearest_neighbours_A": {"Se": [2.31, 2.53, 2.53], "Pt": [2.42]}}], "crosses_this_far_from_the_axis_A": 0.6, "higher_paths_tops_eV": [1.94]}, "structures": {"about": "Cartesian positions in Å, from r²SCAN+rVV10, of the guest and of 24 of the sheet's atoms about its way.", "cell": [[14.737, 0.0, 0.0], [-7.368, 12.763, 0.0], [0.0, 0.0, 17.0]], "empty": ["Pt -1.81 1.04 -0.08", "Se -1.84 -1.06 -1.37", "Se -1.80 3.12 1.31", "Se -3.71 2.14 -1.32", "Pt 1.83 -5.30 0.03", "Pt 0.00 -2.09 -0.08", "Se 1.81 -3.12 1.31", "Se 0.00 -4.29 -1.31", "Pt 1.81 1.04 -0.08", "Se 3.61 0.00 1.31", "Se 1.84 -1.06 -1.37", "Pt 0.00 4.24 -0.02", "Se 1.80 3.13 1.31", "Se 0.00 2.12 -1.37", "Pt 3.67 -2.12 -0.02", "Se 3.67 -4.26 -1.32", "Se 3.71 2.14 -1.32", "Se -3.61 0.00 1.31", "Se -5.52 -1.05 -1.32", "Pt -1.83 -5.30 0.03", "Se 0.00 -6.37 1.37", "Pt -3.67 -2.12 -0.02", "Se -1.81 -3.12 1.31", "Se -3.67 -4.26 -1.32"], "landing_from_above": ["Zn 0.00 0.00 1.14", "Pt -1.88 1.09 0.01", "Se -1.83 -1.06 -1.29", "Se -1.85 3.19 1.33", "Se -3.81 2.20 -1.41", "Pt 1.84 -5.32 0.00", "Pt 0.00 -2.17 0.01", "Se 1.84 -3.19 1.33", "Se 0.00 -4.40 -1.41", "Pt 1.88 1.09 0.01", "Se 3.68 0.01 1.33", "Se 1.83 -1.06 -1.29", "Pt 0.00 4.25 0.01", "Se 1.85 3.19 1.33", "Se 0.00 2.11 -1.29", "Pt 3.68 -2.13 0.01", "Se 3.68 -4.25 -1.32", "Se 3.81 2.20 -1.41", "Se -3.68 0.01 1.33", "Se -5.52 -1.06 -1.32", "Pt -1.84 -5.32 0.00", "Se 0.00 -6.39 1.33", "Pt -3.68 -2.13 0.01", "Se -1.84 -3.19 1.33", "Se -3.68 -4.25 -1.32"], "landing_from_below": ["Zn 0.00 -2.62 -1.99", "Pt -1.79 1.10 -0.03", "Se -1.84 -1.01 -1.35", "Se -1.80 3.14 1.36", "Se -3.74 2.18 -1.29", "Pt 1.82 -5.34 -0.13", "Pt 0.00 -1.79 0.29", "Se 1.76 -3.16 1.27", "Se 0.00 -4.93 -1.86", "Pt 1.79 1.10 -0.03", "Se 3.59 0.00 1.34", "Se 1.84 -1.01 -1.35", "Pt 0.00 4.28 0.04", "Se 1.80 3.14 1.36", "Se 0.00 2.17 -1.31", "Pt 3.65 -2.13 -0.01", "Se 3.69 -4.24 -1.36", "Se 3.74 2.18 -1.29", "Se -3.59 0.00 1.34", "Se -5.52 -1.06 -1.29", "Pt -1.82 -5.34 -0.13", "Se 0.00 -6.37 1.24", "Pt -3.65 -2.13 -0.01", "Se -1.76 -3.16 1.27", "Se -3.69 -4.24 -1.36"], "top_of_the_path": ["Zn -0.01 -2.01 -0.65", "Pt -1.87 1.09 -0.14", "Se -2.01 -0.98 -1.49", "Se -1.80 3.13 1.27", "Se -3.72 2.17 -1.38", "Pt 1.88 -5.30 0.03", "Pt 0.01 -2.62 1.71", "Se 2.21 -3.29 1.55", "Se 0.02 -4.40 -1.39", "Pt 1.87 1.09 -0.13", "Se 3.64 0.02 1.26", "Se 2.02 -0.97 -1.50", "Pt 0.01 4.25 -0.05", "Se 1.81 3.14 1.27", "Se 0.01 2.13 -1.41", "Pt 3.71 -2.11 -0.05", "Se 3.69 -4.25 -1.34", "Se 3.70 2.15 -1.37", "Se -3.65 0.04 1.25", "Se -5.53 -1.01 -1.42", "Pt -1.87 -5.28 0.03", "Se 0.01 -6.34 1.34", "Pt -3.73 -2.10 -0.04", "Se -2.24 -3.32 1.56", "Se -3.69 -4.23 -1.33"]}, "run_times": ["relaxation with r²SCAN+rVV10 in our DFT code (3 atoms): 9 s on 8 vCPUs (AMD EPYC).", "starting structures, relaxed by the learned potential PET-MAD-S 1.6 (47 atoms): 26 s on 4 vCPUs (AMD EPYC).", "r²SCAN+rVV10 relaxations in our DFT code, with searches for lower electronic states, 24 runs (47 to 48 atoms): 102 to 1,272 s each on 16 vCPUs (AMD EPYC, Intel Xeon).", "a search for resting places and paths, by the learned potential PET-MAD-S 1.6 (48 atoms): 543 s on 8 vCPUs (Intel Xeon).", "r²SCAN+rVV10 climbing elastic band in our DFT code, with a search for lower electronic states at its top, 8 runs (48 atoms): 206 to 5,711 s each on 16 vCPUs (AMD EPYC, Intel Xeon).", "single points in our DFT code, with searches for lower electronic states, by r²SCAN+rVV10, rev-vdW-DF2, RPBE, 5 runs (1 to 48 atoms): 36 to 1,665 s each on 16 vCPUs (AMD EPYC, Intel Xeon, Intel Xeon 6975P-C).", "HSE06+rVV10 single point in our DFT code, started from r²SCAN+rVV10's, with searches for lower electronic states, 3 runs (48 atoms): 1,158 to 3,671 s each on 16 vCPUs (AMD EPYC, Intel Xeon 6975P-C).", "single points in our DFT code, with searches for lower electronic states, by r²SCAN+rVV10 (47 atoms): 518 s on 16 vCPUs (Intel Xeon).", "HSE06+rVV10 single point in our DFT code, started from r²SCAN+rVV10's, with searches for lower electronic states, 2 runs (1 to 47 atoms): 15 to 42 s each on one H200.", "r²SCAN+rVV10 relaxation of the solid metal in our DFT code (2 atoms): 17 s on 8 vCPUs (AMD EPYC)."]}